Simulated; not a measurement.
{"formula": "Na2CeSbSe4", "space_group": "P2/m", "property": "effective masses", "method": {"name": "r²SCAN+rVV10 without spin–orbit coupling or phonons, as the bare bands' conductivity masses, averaged over each edge's carriers at 300 K", "program": "The DFT code and BoltzTraP2 26.3.1", "known_error": "We have no test on magnets or on bands as narrow as its holes', whose masses depend strongly on the functional, and whose real carriers often hop as small polarons."}, "notes": ["A carrier's mass is the harmonic mean over directions.", "The distance to the next band is the least at one k-point, among the states within 0.1 eV of the edge.", "A density-of-states mass is that of one band with both spins which would hold as many carriers.", "Spin–orbit coupling on its heavy atoms can change the masses markedly.", "The moments are held in their order, which a real crystal may have lost at 300 K. Another order, even of nearly the same energy, can halve or double a heavy mass.", "Values are capped at 50 mₑ. A heavier mass is only rough, and the interpolation's noise can make it far too light.", "Coordinates of k are in the reciprocal axes of the conventional cell.", "The remaining notes are on the crystal's structure and ground state.", "r²SCAN leaves the 4f electron of trivalent Ce at the Fermi level, which can make an insulator a metal. A partly filled 4f shell has several states in r²SCAN, and a calculation can end in one that is up to 0.1 eV per atom above the lowest.", "Beside the open 4f shell of trivalent Ce, Eu or Yb, the gap in r²SCAN+rVV10 usually opens at the 4f levels, and was 4 to 8 times too narrow in our tests on five oxides.", "The ground state leaves out spin–orbit coupling, which may narrow its gap.", "r²SCAN+rVV10 can choose the wrong magnetic order, or give one to a crystal that really has none."], "caution": "Some of these results are doubtful; see the notes after them.", "structure": {"cell": {"a": 7.306, "b": 4.205, "c": 7.289, "beta": 109.42}, "sites": [["Na", "1a", 0, 0, 0], ["Na", "1e", 0.5, 0.5, 0], ["Ce", "1f", 0, 0.5, 0.5], ["Sb", "1g", 0.5, 0, 0.5], ["Se", "2m", 0.2544, 0, 0.7392], ["Se", "2n", 0.2613, 0.5, 0.263]], "relaxed_in": "r²SCAN+rVV10", "starting_structure": "a calculated one from the Alexandria database"}, "values": {"electron_mass_mₑ": 0.33, "electron_masses_by_direction_mₑ": {"along b": 0.18, "along a": 0.46, "normal to the ab plane": 0.81}, "electron_density_of_states_mass_mₑ": 0.42, "effective_density_of_conduction_states_at_300_K_per_cm3": 6.9e+18, "conduction_bottom_at": "zone-boundary point k = (0, 0, 0.5)", "distance_to_the_next_conduction_band_of_its_spin_eV": 0.66, "distance_to_the_conduction_bottom_of_the_other_spin_eV": 0.02, "hole_mass_mₑ": "over 50", "hole_masses_by_direction_mₑ": {"along b": 22, "along c": "over 50", "normal to the bc plane": "over 50"}, "hole_density_of_states_mass_mₑ": 16, "effective_density_of_valence_states_at_300_K_per_cm3": 1.6e+21, "valence_top_at": "zone-boundary point k = (0.5, 0.5, 0)", "distance_to_the_next_valence_band_of_its_spin_eV": 0.94, "distance_to_the_valence_top_of_the_other_spin_eV": 0.95}, "ground_state": {"method": "r²SCAN+rVV10", "program": "dft", "energy_above_hull_meV_per_atom": 17, "magnetic_order": "ferromagnetic", "kind_of_order_is_decided_in_this_method": false}, "notes_on_the_results": {"notes": ["Holes, whose edge lies at the zone-boundary point k = (0.5, 0.5, 0): 21.9 mₑ along b, 400 along c and 1100 normal to the bc plane, with a harmonic mean of 61. Their density-of-states mass, that of one band with both spins which would hold as many carriers as all their valleys do, is 15.8 mₑ. At the edge's own wavevector, the next band of its spin lies 2.05 eV lower. Among the states within 0.1 eV of the edge, that vertical distance falls to about 0.94 eV. The other spin's edge lies about 0.95 eV lower.", "HSE06 puts the valence top at zone-boundary point k = (0, 0.5, 0), so the holes' masses may differ from these.", "The gap of these bands, 0.39 eV, is well under HSE06's, 1.59, so a light band's mass is probably too light.", "The conduction band may be cerium's 4f, which r²SCAN misplaces.", "The remaining notes are on the crystal's structure and ground state.", "The magnetic order is undecided, since the lowest states are too close to rank with confidence.", "The magnetic order is in doubt, since the runs that ranked the orders may have filled the orbitals differently."]}, "run_times": {"this_property": ["r²SCAN+rVV10 single point with band energies, 6 runs (8 atoms, 200 k-points, spin-polarised): from 24 s (bands at 78 k-points) to 76 s (bands at 257 k-points) on 16 vCPUs, summing to 4.7 min.", "BoltzTraP2, band interpolation and Boltzmann transport (8 atoms, 3 bands, 595 irreducible k-points): 22 s on 4 vCPUs (AMD EPYC).", "Together these used 76 vCPU-minutes."]}}